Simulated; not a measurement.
{"formula": "CsRbTl2Br8", "space_group": "I-4", "property": "spin–orbit splittings at the band edges", "method": {"name": "r²SCAN with spin–orbit coupling", "program": "dft", "known_error": "In our tests on 11 semiconductors with no atom heavier than tellurium, r²SCAN's split-off energies were typically 5% under the measured ones (in Carrier and Wei, arXiv:cond-mat/0403409), while its gaps are usually too narrow, and its spin splittings have had only one test against measurement (Sakano et al., arXiv:1205.3005)."}, "notes": ["The bands, and so the gap, were made self-consistent with spin–orbit coupling, with no atom moved.", "The remaining notes are on the crystal's structure and ground state.", "The gap of a halide in r²SCAN+rVV10 is typically 25 to 35% too narrow, by our tests."], "structure": {"cell": {"a": 7.505, "c": 16.56}, "sites": [["Cs", "2a", 0, 0, 0], ["Rb", "2c", 0, 0.5, 0.25], ["Tl", "2b", 0, 0, 0.5], ["Tl", "2d", 0, 0.5, 0.75], ["Br", "8g", 0.1566, 0.238, 0.4107], ["Br", "8g", 0.1687, 0.7368, 0.8352]], "relaxed_in": "r²SCAN+rVV10", "starting_structure": "a calculated one from the Alexandria database"}, "values": {"r²SCAN_gap_without_the_coupling_eV": 2.24, "r²SCAN_gap_with_the_coupling_eV": 2.15, "valence_top_at": "Γ", "conduction_bottom_at": "Γ", "valence_spin_splitting_meV": 0, "valence_spin_splitting_coefficient_α_eV_Å": "under 0.05", "conduction_spin_splitting_meV": 0, "conduction_spin_splitting_coefficient_α_eV_Å": "under 0.05"}, "ground_state": {"method": "r²SCAN+rVV10", "program": "dft", "energy_above_hull_meV_per_atom": 23, "magnetic_order": "none"}, "notes_on_the_results": {"notes": ["Without the coupling, neither edge is a threefold level that lies clear of the other bands, so no split-off energy is given.", "Spins at the valence edge: the band's two branches lie within 1 meV of each other. Near Γ they have no splitting that is linear in k, or one with a coefficient under 0.05 eV Å. The fit gives about 0.008, which is too small to be resolved here.", "Spins at the conduction edge: the band's two branches lie within 1 meV of each other. Near Γ they have no splitting that is linear in k, or one with a coefficient under 0.05 eV Å. The fit gives about 0.006, which is too small to be resolved here."]}, "run_times": {"this_property": ["r²SCAN single point, 2 runs (12 atoms): 9 s (3×3×3 k-mesh) and 12 s (75 k-points) on 4 vCPUs (Intel Xeon).", "r²SCAN single point with band energies, 2 runs (12 atoms, 3×3×3 k-mesh): 9 s (bands at 3 k-points) and 14 s (bands at 24 k-points) on 4 vCPUs (Intel Xeon).", "r²SCAN+SOC single point with band energies (12 atoms, 3×3×3 k-mesh, with a search for the band edges over many further k-points): 84 s on 16 vCPUs (Intel Xeon).", "Together these used 25 vCPU-minutes."]}}